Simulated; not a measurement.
{"formula": "Ho5In3", "space_group": "P6_3/mcm", "property": "Bader charges", "method": {"name": "r²SCAN, with Bader's analysis of the density", "program": "our DFT code", "known_error": "In our tests on ten compounds of lanthanides with 4f in the core, our DFT code's charge on the lanthanide was 0.03 to 0.08 e higher than VASP's, and no other element's differed by more."}, "notes": ["Sites are numbered by element in the order of the structure's list, and are given only where an element's atoms differ by 0.05 e or more.", "A Bader charge is not an oxidation state: in a salt it's usually smaller, and in an alloy it also counts how the atoms share the space.", "Our own script averages the atoms' charges, and gives any maximum of the density on a bond between two like atoms of a non-metal or metalloid to those atoms.", "Electrons between the atoms, as in an electride, count as an atom's unless the density has a maximum there.", "The remaining notes are on the crystal's structure and ground state.", "A real form can lie above another if it is made at high pressure or temperature. DFT can also misrank two forms, as r²SCAN puts rutile above anatase, and hcp Co above bcc.", "Ho is calculated as trivalent, with its 4f electrons held in the core, so their moment and levels are left out. Its PAW file is pslibrary's, regenerated with an added f projector that was set by agreement with VASP."], "caution": "The crystal's structure or ground state is in some doubt; see the notes after the results.", "values": {"mean_charges_e": {"Ho": 1.19, "In": -1.99}, "charges_of_unlike_sites_e": {"Ho1": 1.29, "Ho2": 1.13}, "mean_basin_volumes_Å3": {"Ho": 22.2, "In": 38.8}}, "structure": {"cell": {"a": 8.977, "c": 6.522}, "sites": [["Ho", "4d", "1/3", "2/3", 0], ["Ho", "6g", 0.2374, 0, 0.25], ["In", "6g", 0.5984, 0, 0.25]], "relaxed_in": "r²SCAN", "starting_structure": "a calculated one from the Materials Project"}, "ground_state": {"method": "r²SCAN", "program": "our DFT code", "energy_above_hull_meV_per_atom": 24, "magnetic_order_without_4f_moments": "none"}, "notes_on_the_results": {"notes": ["The remaining notes are on the crystal's structure and ground state.", "Another structure of this formula, one from the Materials Project in space group I4/mcm, lies 24 meV per atom below the crystal."]}, "run_times": {"this_property": ["Our DFT code, r²SCAN single point with Bader charges (16 atoms, 288 k-points): 19 s on 16 vCPUs (AMD EPYC)."]}}